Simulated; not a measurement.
{"formula": "C11H17N3O3", "space_group": "Pc", "property": "orbital make-up of the electronic states", "method": {"name": "r²SCAN+rVV10, with Löwdin's projections of the states", "program": "our DFT code", "known_error": "In our tests on 61 crystals, our DFT code and VASP agreed within 0.05 eV on a centre and 1 point on a share nine times in ten, but another choice of orbitals often changes a share by 10 to 60% of itself, and typically moves a centre by 0.1 eV, or by 0.3 for an early metal's d and 0.7 for a metal's p."}, "notes": ["Our DFT code projects the states on free atoms' orbitals, made orthogonal by Löwdin's method, and our own script averages over energy, so counts and shares are approximate.", "A shell's centre is the mean energy of the middle 80% of its filled states, over all its element's atoms, and its marks are the means around their 10% and 90% points. Its count includes its share of the bonds, so a formally empty shell has one too.", "Energies are from the valence-band top, and states are counted down to −12 eV. A shell may have gaps between its marks, so its centre is a mean and needn't be a level. Weight in a distant band can pull a mark far out, and the centre too.", "The shares of the highest filled and the lowest empty state are means over any states that are degenerate with them. Those within 0.3 eV can differ, since a flatter band nearby can outweigh that state.", "The rest of the states lies in shells that aren't named, such as most elements' outer s, or in no orbital, as between the atoms.", "The remaining notes are on the crystal's structure and ground state.", "In a crystal of molecules, the gap in r²SCAN+rVV10 was typically 35 to 45% narrower than by G₀W₀ in our tests."], "caution": "Some of these results are doubtful; see the notes after them.", "values": {"filled_shells": {"C 2p": {"electrons_per_atom": 2.7, "centre_eV": -5.16, "lower_mark_eV": -8.9, "upper_mark_eV": -2.4}, "H 1s": {"electrons_per_atom": 0.7, "centre_eV": -5.05, "lower_mark_eV": -9.3, "upper_mark_eV": -2.4}, "O 2p": {"electrons_per_atom": 4.6, "centre_eV": -3.08, "lower_mark_eV": -6.3, "upper_mark_eV": -0.5}, "N 2p": {"electrons_per_atom": 3.3, "centre_eV": -5.35, "lower_mark_eV": -10.4, "upper_mark_eV": -0.8}}, "shares_within_0.3_eV_of_the_valence_band_top_percent": {"C 2p": 43, "N 2p": 28, "O 2p": 23, "H 1s": 5, "the rest": 1}, "shares_within_0.3_eV_of_the_conduction_band_bottom_percent": {"C 2p": 58, "N 2p": 18, "O 2p": 15, "H 1s": 6, "the rest": 4}, "shares_of_the_highest_filled_state_percent": {"N 2p": 39, "C 2p": 37, "O 2p": 16, "H 1s": 5, "the rest": 2}, "shares_of_the_lowest_empty_state_percent": {"C 2p": 58, "N 2p": 19, "O 2p": 14, "H 1s": 6, "the rest": 4}}, "structure": {"cell": {"a": 3.859, "b": 8.301, "c": 17.117, "beta": 100.37}, "sites": [["C", "2a", 0, 0.0045, 0], ["C", "2a", 0.0746, 0.1719, 0.9868], ["C", "2a", 0.0624, 0.1151, 0.4434], ["C", "2a", 0.2783, 0.3744, 0.8995], ["C", "2a", 0.2744, 0.0949, 0.8627], ["C", "2a", 0.2784, 0.1881, 0.3235], ["C", "2a", 0.4752, 0.4729, 0.1999], ["C", "2a", 0.5689, 0.442, 0.628], ["C", "2a", 0.676, 0.2686, 0.6472], ["C", "2a", 0.8221, 0.0723, 0.1332], ["C", "2a", 0.8695, 0.9567, 0.0693], ["H", "2a", 0.0343, 0.2402, 0.2915], ["H", "2a", 0.2167, 0.4486, 0.9473], ["H", "2a", 0.1139, 0.4092, 0.8435], ["H", "2a", 0.2788, 0.4594, 0.725], ["H", "2a", 0.4357, 0.2827, 0.3566], ["H", "2a", 0.3439, 0.4443, 0.5789], ["H", "2a", 0.3681, 0.3537, 0.1835], ["H", "2a", 0.422, 0.1311, 0.282], ["H", "2a", 0.455, 0.2013, 0.6626], ["H", "2a", 0.5539, 0.389, 0.8946], ["H", "2a", 0.6312, 0.165, 0.1096], ["H", "2a", 0.7055, 0.4594, 0.247], ["H", "2a", 0.7422, 0.0108, 0.1832], ["H", "2a", 0.7809, 0.5067, 0.6067], ["H", "2a", 0.8358, 0.2698, 0.5332], ["H", "2a", 0.8886, 0.2615, 0.6991], ["H", "2a", 1.067, 0.1369, 0.1534], ["O", "2a", 0.0029, 0.2618, 0.4481], ["O", "2a", 0.0302, 0.2837, 0.0311], ["O", "2a", 0.3941, 0.1342, 0.8038], ["N", "2a", 0.2072, 0.2068, 0.9172], ["N", "2a", 0.2026, 0.0641, 0.3783], ["N", "2a", 0.7918, 0.196, 0.5788]], "relaxed_in": "r²SCAN+rVV10", "starting_structure": "a measured one from the Crystallography Open Database"}, "ground_state": {"method": "r²SCAN+rVV10", "program": "our DFT code", "energy_above_hull_meV_per_atom": 124, "magnetic_order": "none"}, "notes_on_the_results": {"notes": ["What a shell has below the lowest energy that is counted, as in the 2s bands of N, O and F, is left out, so its count can be short. That limit may run through a band here, so the marks and centres of N 2p may depend on it.", "The remaining notes are on the crystal's structure and ground state.", "Its volume ends 9% smaller and its cell's a ends 6% shorter than in the measured structure from which it began. The calculation leaves out thermal and zero-point expansion."]}, "run_times": {"this_property": ["Our DFT code, r²SCAN+rVV10 single point with density of states (68 atoms, 63 k-points, 420-point k-mesh for the density of states): 5.3 min on 16 vCPUs (Intel Xeon)."]}}